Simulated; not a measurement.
{"formula": "BP", "crystal": "BP", "space_group": "F-43m", "property": "how much a point defect lowers the lattice thermal conductivity", "of": {"defect": "H between the atoms", "charge": -1, "unpaired_electrons": 0, "masses_amu": {"H": 1.0}, "1e20_per_cm3_as_percent_of_the_atoms": 0.12}, "series": ["Defects between the atoms in BP, at a charge of −1, as scatterers of heat", "H between the atoms in BP, at each charge, as a scatterer of heat", "H between the atoms in different crystals, at a charge of −1, as a scatterer of heat"], "method": {"programs": "VASP 6.6.1 for the forces, phono3py 4.13 for three-phonon scattering and the Boltzmann equation, FourPhonon 1.3 for four-phonon scattering, and our own scripts for the sum over the three lowest branches, isotope scattering (by Tamura's formula), relaxations, force constants and T-matrix", "steps": ["The defect's spin and starting structure were taken from a separate search of ours in VASP, among several structures.", "It was relaxed in r²SCAN in supercells of 64 and 216 sites, and from r²SCAN's structure in HSE06 and in PBEsol in 64, each at that method's own lattice constants, in a uniform background charge. Since one k-point can distort a defect in the small supercell, r²SCAN relaxed it there with 4 symmetric ones, and the force that one alone then leaves was taken out of the other two methods' relaxations. Its distances and stretching constants are given for the large supercell in r²SCAN, and for the small one in the other two.", "In each of those, force constants were calculated for the guest and its first neighbours, and for any far-moved or spin-bearing atoms and their neighbours, by moves of ±0.02 Å, with symmetry used for equivalent atoms. HSE06 and PBEsol take the change from the small supercell to the large one from r²SCAN. Further out, to about 9 Å, the change in the force constants comes from the defect's strain and the pure crystal's third-order constants.", "Each phonon's rate of scattering is the T-matrix's, which holds to all orders for one defect in an endless crystal (after Mingo and others, 2010). It's averaged over the defect's orientations, multiplied by the concentration, and added to the phonon's other rates. A rate that is given for a frequency is a weighted mean over the phonons within about 12% of it, each scaled to it as the fourth power (or within about 20% and as the square, for the pure crystal's). So near a sharp resonance it can be far from the rate at that very frequency. Mass and bonds interfere, so their separate parts don't add up to the whole. A resonance here is a frequency at which one scattering channel's phase shift rises through an odd multiple of π/2, where that channel scatters as strongly as it can. It may be sharp or very broad, and is counted only if the shift goes on by at least 0.1π before it falls back. The shifts are found with the crystal's spectrum smoothed over about 0.2% of its highest frequency, so a resonance that needs a sharper feature of that spectrum, such as a flat band's edge, isn't counted. In 200 tests on coarser grids of frequencies and wavevectors, 96% gave the same result within 3%. In the others the lowest resonance moved by up to 60%, or was found on only one grid.", "The pure crystal was relaxed in each method, at 0 K and with no thermal expansion. HSE06's was relaxed in r²SCAN with the hybrid's change in the forces and stress added, as found in a supercell of 64 atoms.", "Its harmonic force constants come from moving each atom by ±0.02 Å, in r²SCAN in a supercell of 216 atoms. HSE06's and PBEsol's are those, plus the method's own difference from r²SCAN in 64 atoms. Each supercell has one k-point, away from Γ, and a cutoff of 420 eV. The dipoles' long-range part has VASP's Born charges in PBEsol, and the electronic permittivity in r²SCAN from our DFT code.", "Its third- and fourth-order constants were fitted to the forces in small, randomly shaken supercells, in r²SCAN and in PBEsol. HSE06 has no fit of its own. It takes r²SCAN's, with the third order multiplied by 1.04, the ratio of the two methods' cubic forces in one shaken supercell.", "The conductivity is the lattice's alone, with three-phonon, four-phonon and natural isotope scattering, and is a mean over directions unless one is named. Relaxation times were summed over a mesh of 29,791 wavevectors, except in the three lowest branches, which our own script summed over 6,000 distinct ones that crowd towards Γ. There the three- and four-phonon rates are interpolated, with the three-phonon ones near Γ calculated on meshes two and four times as fine. For longer waves than were calculated, both are taken to fall as the square of the frequency. What the full solution of the Boltzmann equation adds to the relaxation times' result was taken from a mesh of 9,261 wavevectors, and the tunnelling between branches was added."], "known_error": "This method missed our pass mark against measurements at 300 K. For 11 impurities that give few free carriers, r²SCAN's added thermal resistivity is typically off by a factor of 1.6, either way, where the mark was 1.5. The worst three are off by 2.5 to 3, and the conductivity itself typically by 22%. Of 21 pairs of their samples that differ clearly, 15 are in the right order. A twelfth impurity gave no result. No interstitial is in that check. It's much worse for dopants that give free carriers. For five in Si, 3C-SiC and GaN, the measured added resistivity is typically four times r²SCAN's, and can be far more, probably because the carriers' own scattering is left out. So these values aren't those of a crystal with that many free carriers. The change in the force constants is cut off beyond the nearest atoms, in every method alike. Against r²SCAN's own forces for a frozen sound wave, on ten dopants, that put the bonds' part of the scattering off by about 10% in the middle of the acoustic band, and by a typical factor of 1.5 (2.7 at worst) at the lowest frequencies tested, either way. Against published calculations of 12 defects, r²SCAN's added resistivity is within 40% for nine. For three shallow dopants it's about two to four times smaller than theirs, which we haven't explained."}, "results": {"r²SCAN": {"mean_conductivity_at_300_K_without_free_carriers_W_per_m_K": {"pure": 452, "1e17 per cm³": 451, "1e18 per cm³": 443, "1e19 per cm³": 396, "1e20 per cm³": 272, "1e21 per cm³": 141}, "defects_per_cm3_that_lower_it_by": {"a tenth": 7.4e+18, "half": 2.1e+20}, "with_1e20_defects_per_cm3": {"fall_at_300_K_percent": 40, "added_thermal_resistivity_at_300_K_m_K_per_kW": 1.5, "conductivity_at_300_K_with_part_of_the_scattering_W_per_m_K": {"the change of the bonds alone, as if the guest had no mass": 272}, "other_conductivities_W_per_m_K": {"at 200 K": {"pure": 903, "with_defects": 484}, "at 400 K": {"pure": 297, "with_defects": 195}, "at 600 K": {"pure": 177, "with_defects": 129}, "with boundaries that limit free paths to 20 nm, at 300 K": {"pure": 34.1, "with_defects": 28.9}, "with boundaries that limit free paths to 100 nm, at 300 K": {"pure": 105, "with_defects": 71.2}, "with boundaries that limit free paths to 1000 nm, at 300 K": {"pure": 272, "with_defects": 152}}, "below_which_half_of_the_heat_is_carried_by_relaxation_times_at_300_K": {"frequency_THz": {"pure": 5.7}, "free_path_nm": {"pure": 540}}, "mean_scattering_rates_of_phonons_at_300_K_per_ns": {"1.5 THz": {"by_the_defects": 0.0095, "by_their_bonds_alone": 0.0095, "in_the_pure_crystal": 2.3}, "2 THz": {"by_the_defects": 0.032, "by_their_bonds_alone": 0.032, "in_the_pure_crystal": 4.8}, "3 THz": {"by_the_defects": 0.21, "by_their_bonds_alone": 0.2, "in_the_pure_crystal": 7.2}, "4 THz": {"by_the_defects": 1.1, "by_their_bonds_alone": 1.1, "in_the_pure_crystal": 6.8}, "6 THz": {"by_the_defects": 100, "by_their_bonds_alone": 100, "in_the_pure_crystal": 15}, "8 THz": {"by_the_defects": 96, "by_their_bonds_alone": 96, "in_the_pure_crystal": 36}}}, "lowest_resonance": {"frequency_THz": 6.5}, "the_guest's_neighbours": [{"to": "4 P", "distance_Å": 1.92, "stretching_constant_eV_per_Å2": -1.2}, {"to": "6 B", "distance_Å": 2.29, "stretching_constant_eV_per_Å2": 1.6}], "principal_stiffnesses_against_moving_that_atom_alone_eV_per_Å2": {"H": [4.0, 4.0, 4.0]}}, "HSE06": {"mean_conductivity_at_300_K_without_free_carriers_W_per_m_K": {"pure": 513, "1e17 per cm³": 512, "1e18 per cm³": 503, "1e19 per cm³": 446, "1e20 per cm³": 304, "1e21 per cm³": 157}, "defects_per_cm3_that_lower_it_by": {"a tenth": 6.8e+18, "half": 1.9e+20}, "with_1e20_defects_per_cm3": {"fall_at_300_K_percent": 41, "added_thermal_resistivity_at_300_K_m_K_per_kW": 1.3, "conductivity_at_300_K_with_part_of_the_scattering_W_per_m_K": {"the change of the bonds alone, as if the guest had no mass": 304}, "other_conductivities_W_per_m_K": {"at 200 K": {"pure": 1010, "with_defects": 540}, "at 400 K": {"pure": 339, "with_defects": 217}, "at 600 K": {"pure": 202, "with_defects": 144}, "with boundaries that limit free paths to 20 nm, at 300 K": {"pure": 35.3, "with_defects": 30.1}, "with boundaries that limit free paths to 100 nm, at 300 K": {"pure": 112, "with_defects": 76.3}, "with boundaries that limit free paths to 1000 nm, at 300 K": {"pure": 305, "with_defects": 168}}, "below_which_half_of_the_heat_is_carried_by_relaxation_times_at_300_K": {"frequency_THz": {"pure": 5.9}, "free_path_nm": {"pure": 550}}, "mean_scattering_rates_of_phonons_at_300_K_per_ns": {"1.5 THz": {"by_the_defects": 0.0095, "by_their_bonds_alone": 0.0094, "in_the_pure_crystal": 2.2}, "2 THz": {"by_the_defects": 0.031, "by_their_bonds_alone": 0.031, "in_the_pure_crystal": 4.2}, "3 THz": {"by_the_defects": 0.19, "by_their_bonds_alone": 0.19, "in_the_pure_crystal": 6.2}, "4 THz": {"in_the_pure_crystal": 6.6}, "6 THz": {"in_the_pure_crystal": 12}, "8 THz": {"by_the_defects": 93, "by_their_bonds_alone": 93, "in_the_pure_crystal": 32}}}, "lowest_resonance": "none up to 12 THz, below which over 90% of the pure crystal's heat is carried", "the_guest's_neighbours": [{"to": "4 P", "distance_Å": 1.91, "stretching_constant_eV_per_Å2": -1.0}, {"to": "6 B", "distance_Å": 2.29, "stretching_constant_eV_per_Å2": 1.6}], "principal_stiffnesses_against_moving_that_atom_alone_eV_per_Å2": {"H": [4.6, 4.6, 4.6]}}, "PBEsol": {"mean_conductivity_at_300_K_without_free_carriers_W_per_m_K": {"pure": 475, "1e17 per cm³": 474, "1e18 per cm³": 468, "1e19 per cm³": 425, "1e20 per cm³": 301, "1e21 per cm³": 156}, "defects_per_cm3_that_lower_it_by": {"a tenth": 9.4e+18, "half": 2.6e+20}, "with_1e20_defects_per_cm3": {"fall_at_300_K_percent": 37, "added_thermal_resistivity_at_300_K_m_K_per_kW": 1.2, "conductivity_at_300_K_with_part_of_the_scattering_W_per_m_K": {"the change of the bonds alone, as if the guest had no mass": 302}, "other_conductivities_W_per_m_K": {"at 200 K": {"pure": 938, "with_defects": 536}, "at 400 K": {"pure": 314, "with_defects": 215}, "at 600 K": {"pure": 187, "with_defects": 140}, "with boundaries that limit free paths to 20 nm, at 300 K": {"pure": 33.5, "with_defects": 29.1}, "with boundaries that limit free paths to 100 nm, at 300 K": {"pure": 104, "with_defects": 74.3}, "with boundaries that limit free paths to 1000 nm, at 300 K": {"pure": 280, "with_defects": 167}}, "below_which_half_of_the_heat_is_carried_by_relaxation_times_at_300_K": {"frequency_THz": {"pure": 5.5}, "free_path_nm": {"pure": 600}}, "mean_scattering_rates_of_phonons_at_300_K_per_ns": {"1.5 THz": {"by_the_defects": 0.011, "by_their_bonds_alone": 0.011, "in_the_pure_crystal": 2.5}, "2 THz": {"by_the_defects": 0.037, "by_their_bonds_alone": 0.036, "in_the_pure_crystal": 4.5}, "3 THz": {"by_the_defects": 0.22, "by_their_bonds_alone": 0.22, "in_the_pure_crystal": 5.9}, "4 THz": {"by_the_defects": 1.0, "by_their_bonds_alone": 1.0, "in_the_pure_crystal": 6.4}, "6 THz": {"in_the_pure_crystal": 13}, "8 THz": {"by_the_defects": 76, "by_their_bonds_alone": 76, "in_the_pure_crystal": 41}}}, "lowest_resonance": "none up to 12 THz, below which over 90% of the pure crystal's heat is carried", "the_guest's_neighbours": [{"to": "4 P", "distance_Å": 1.92, "stretching_constant_eV_per_Å2": -0.6}, {"to": "6 B", "distance_Å": 2.29, "stretching_constant_eV_per_Å2": 1.5}], "principal_stiffnesses_against_moving_that_atom_alone_eV_per_Å2": {"H": [4.1, 4.1, 4.1]}}}, "structure": {"host": {"cell_in_Å": {"r²SCAN": {"a": 4.532}, "HSE06": {"a": 4.516}, "PBEsol": {"a": 4.521}}, "sites_in_r²SCAN": [["B", "4a", 0.0, 0.0, 0.0], ["P", "4c", 0.25, 0.25, 0.25]], "starting_structure": "a measured one from the Crystallography Open Database"}, "the_guest's_place_in_r²SCAN_as_fractions_of_the_cell": [0.5, 0.0, 0.0], "nearby_atoms_in_r²SCAN_in_Å_from_the_guest_with_x_along_a_and_y_in_the_plane_of_a_and_b": [["H", 0.0, 0.0, 0.0], ["P", -1.11, 1.11, 1.11], ["P", 1.11, -1.11, 1.11], ["P", -1.11, -1.11, -1.11], ["P", 1.11, 1.11, -1.11], ["B", -2.29, 0.0, 0.0], ["B", 0.0, 2.29, 0.0], ["B", 0.0, 0.0, 2.29], ["B", 0.0, -2.29, 0.0], ["B", 2.29, 0.0, 0.0], ["B", 0.0, 0.0, -2.29]]}, "notes": {"on all the methods": ["These values are for this defect alone, spread at random, with no clusters or precipitates. The higher concentrations may be far more than the crystal can dissolve.", "A charged defect comes with free carriers or with other defects that balance its charge, and their own scattering is left out, as is any heat that carriers conduct. For a shallow dopant, the free carriers can scatter more than the dopant does.", "Spin–orbit coupling is left out.", "In r²SCAN, the added resistivity at 1e20 per cm³ changes by 0.11% without the finest mesh of wavevectors, by relaxation times.", "In the small supercell, one k-point leaves a force of up to 0.14 eV/Å in r²SCAN on the structure that was relaxed with several. So the defect feels its periodic images strongly there, and the other methods' differences from r²SCAN are less sure.", "The pure crystal's own force constants and scattering rates were calculated once beforehand, in 77 core-hours, which the runs below leave out.", "VASP prints its BRMIX warning once in a charged cell's first, rough run, since that starts from neutral atoms' density. That one is harmless."], "on r²SCAN": ["Left free, it lost some of the symmetry of r²SCAN's structure in the small supercell, but gained under 1 meV by that. The single k-point lacks that symmetry too and is the likely cause, so it was relaxed again with the symmetry held, and that is the structure used."]}, "run_times": ["r²SCAN relaxation in VASP (65 atoms): 168 s on 32 vCPUs (AMD EPYC).", "r²SCAN relaxation in VASP, 3 runs (65 to 217 atoms): 30 to 863 s each on 16 vCPUs (AMD EPYC).", "r²SCAN force constants in VASP, 4 runs (65 to 217 atoms): 362 to 1,017 s each on 16 vCPUs (AMD EPYC, Intel Xeon).", "the change in the force constants, and the supercell's stability, 4 runs: 2 to 3 s each on 4 vCPUs (AMD EPYC).", "the T-matrix, and the Boltzmann equation in phono3py, 3 runs: 263 to 429 s each on 16 vCPUs (AMD EPYC, Intel Xeon).", "the scattering's phase shifts, for any resonances, 3 runs: 65 to 83 s each on 16 vCPUs (AMD EPYC).", "HSE06 relaxation in VASP (65 atoms): 138 s on 16 vCPUs (AMD EPYC).", "HSE06 force constants in VASP (65 atoms): 898 s on 16 vCPUs (AMD EPYC).", "PBEsol relaxation in VASP (65 atoms): 33 s on 16 vCPUs (Intel Xeon).", "PBEsol force constants in VASP (65 atoms): 132 s on 16 vCPUs (AMD EPYC)."]}